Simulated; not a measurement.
{"formula": "Mg2PtAl3", "space_group": "P6_3/mmc", "property": "Bader charges", "method": {"name": "r²SCAN, with Bader's analysis of the density", "program": "our DFT code", "known_error": "In our tests on over 100 crystals, our DFT code's and VASP's mean charges of an element differed by 0.01 e in the median, and by about 0.3 e at most, in perchlorates, where our DFT code's match a calculation with all the electrons."}, "notes": ["A Bader charge is not an oxidation state: in a salt it's usually smaller, and in an alloy it also counts how the atoms share the space.", "Our own script averages the atoms' charges, and gives any maximum of the density on a bond between two like atoms of a non-metal or metalloid to those atoms.", "Electrons between the atoms, as in an electride, count as an atom's unless the density has a maximum there.", "The values leave out spin–orbit coupling."], "structure": {"cell": {"a": 5.271, "c": 8.432}, "sites": [["Mg", "4f", "1/3", "2/3", 0.0626], ["Pt", "2a", 0, 0, 0], ["Al", "6h", 0.8327, 0.6654, 0.25]], "relaxed_in": "r²SCAN", "starting_structure": "a calculated one from the Alexandria database"}, "values": {"mean_charges_e": {"Mg": 1.6, "Pt": -4.44, "Al": 0.41}, "mean_basin_volumes_Å3": {"Mg": 6.3, "Pt": 40.9, "Al": 16.0}}, "ground_state": {"method": "r²SCAN", "program": "our DFT code", "energy_above_hull_meV_per_atom": 0, "magnetic_order": "none"}, "run_times": {"this_property": ["Our DFT code, r²SCAN single point with Bader charges (12 atoms, 600 k-points): 38 s on 4 vCPUs (AMD EPYC)."]}}